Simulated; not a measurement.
{"formula": "PbTe", "space_group": "Fm-3m", "property": "relaxed structure and ground state", "method": {"name": "r²SCAN", "program": "ABINIT 10.8.3", "in_general": "The crystal is relaxed with density functional theory in ABINIT, a plane-wave PAW code, using r²SCAN, a meta-GGA functional, with spin. DFT starts from a learned potential's guess (PET-MAD or PET-OMat) where that lies near the starting structure, and from the starting structure too where the guess goes far. A few collinear magnetic orders are tried wherever a moment survives, and the relaxation keeps the starting symmetry unless such an order lowers it. All this is at 0 K, for perfectly ordered crystals, without zero-point energy, spin–orbit coupling, a Hubbard U or long-range dispersion forces. ABINIT's PAW files are the JTH set, which was made with PBE.", "caveats": ["Spin–orbit coupling, which is left out, may narrow or close this gap. In our tests on 186 insulators with lead, pooled over methods from PBE and r²SCAN to hybrids and G₀W₀, it took 0.3 eV off the gap in the median, and up to 1.4."]}, "structure": {"cell": {"a": 6.54}, "sites": [["Pb", "4a", 0, 0, 0], ["Te", "4b", 0.5, 0.5, 0.5]], "relaxed_in": "r²SCAN", "starting_structure": "a measured one from the Crystallography Open Database", "before_relaxation": {"space_group": "Fm-3m", "cell": {"a": 6.454}, "sites": [["Pb", "4a", 0, 0, 0], ["Te", "4b", 0.5, 0.5, 0.5]]}}, "values": {"volume_Å3_per_atom": 34.97, "density_g_per_cm3": 7.95, "formation_energy_eV_per_atom": -0.51, "band_gap_eV": 1.08, "least_direct_gap_eV": 1.08, "magnetic_order": "none"}, "measured": ["Measured at 298 K: a = 6.454 Å (Noda et al., Acta Crystallographica C, 1987; COD 9011358). The relaxed volume is 4.0% larger."], "notes_on_the_results": {"notes": ["Relaxed PbTe: space group Fm-3m, 2 atoms in the primitive cell, 34.97 Å³ per atom, 7.95 g/cm³", "Neighbours: Pb has 6 Te at 3.27 Å [PbTe₆ octahedron]. Te has 6 Pb at 3.27 Å.", "Formation energy: −0.510 eV per atom, from fcc Pb (space group Fm-3m) and trigonal Te (space group P3_121).", "Magnetism: no moments survive from a start with parallel spins.", "Band gap (r²SCAN): 1.08 eV, direct, at L. Spin–orbit coupling, which is left out, may narrow or close this gap. In our tests on 186 insulators with lead, pooled over methods from PBE and r²SCAN to hybrids and G₀W₀, it took 0.3 eV off the gap in the median, and up to 1.4."]}, "run_times": {"this_calculation": ["ABINIT, r²SCAN single point, 2 runs (2 atoms): 22 s (7×7×7 k-mesh) and 23 s (4×4×4 k-mesh, spin-polarised, light settings) on 16 vCPUs (Intel Xeon).", "The learned potential PET-OMat, finite-difference Hessian to precondition DFT's relaxation (2 atoms): 13 s on 4 vCPUs (AMD EPYC).", "ABINIT, r²SCAN relaxation (2 atoms, 4×4×4 k-mesh, 3 steps): 88 s on 16 vCPUs (AMD EPYC).", "ABINIT, r²SCAN single point with band energies (2 atoms, 5×5×5 k-mesh, bands at 61 k-points): 28 s on 16 vCPUs (Intel Xeon).", "Together these used 44 vCPU-minutes."]}}